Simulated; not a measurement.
{"material": "amorphous Al₀.₆La₀.₄O₁.₅ on monolayer MoS₂", "family": "amorphous insulators on monolayer channels", "design": {"channel": "MoS2", "host": "Al", "guest": "La", "share": 0.4, "nitrogen": 0}, "what": "one cell of amorphous Al₀.₆La₀.₄O₁.₅", "formula": "Al25La17O63", "method": "Quenched from the melt with the learned potential PET-MAD, which also gave the vibrations, and relaxed with its cell in r²SCAN (our DFT code). The gap with vibrations is from one snapshot, so its difference from the gap at rest is noisy. A gap is at Γ. It passes over one filled level for every 20 anions, and up to as many empty ones that are spread over fewer than ten atoms. The optical permittivity is from r²SCAN in VASP.", "check_against_measurements": {"summary": "This method failed its check, against 20 barriers for holes by photoemission on MoS₂ and WS₂ of one or more layers. A change of insulator was 1.31 eV off (root mean square), where 0.5 was allowed and predicting no change gives 1.28. The values were 1.0 eV off, and the worst, one each of TiO₂ and ZnO, 2.5 eV. Three changes of channel on silica were 0.95 eV off, against 0.57. Six conduction edges by internal photoemission were from 0.4 eV too low to 1.4 eV too high. These figures are from before hydrogen was tethered to the anions in the melt. The channel's gap, which the barrier for electrons subtracts, is unchecked, as are the density, the permittivity and the bonds.", "properties": {}}, "caveats": ["By our own rule, a cell is partly crystallised if its cations' strongest Bragg peak is over half a perfect crystal's. Glassy ones have 0.15 to 0.4 of it, and some lie between.", "The hybrid's gaps of these glasses can miss those of real films by about 2 eV either way. Silica's is 9.9 eV against a measured 8.9 (Afanas'ev and Stesmans, 2000)."], "quench_ps": 13.8, "partly_crystallised": false, "density_g_cm3": 4.542, "optical_permittivity_zz": 3.341, "gap_ev": {"r2scan": 4.089, "hse06": 5.155, "dielectric_dependent_pbe0": 6.344, "dielectric_dependent_pbe0_with_vibrations": 6.328}, "cations": {"Al": {"anions_around": 4.12, "median_bond_angstrom": 1.776}, "La": {"anions_around": 7.0, "median_bond_angstrom": 2.527}}, "largest_force_left_ev_angstrom": 0.066, "structure_from_learned_potential": {"lattice_angstrom": [[11.404, 0.0, 0.0], [0.0, 11.404, 0.0], [0.0, 0.0, 11.404]], "sites_fractional": [["Al", 0.1179, 0.2375, 0.2399], ["O", 0.0875, 0.936, 0.3687], ["O", 0.6882, 0.8377, 0.0533], ["Al", 0.6279, 0.0723, 0.3421], ["La", 0.8604, 0.6253, 0.5218], ["O", 0.6937, 0.1906, 0.4367], ["O", 0.4415, 0.6204, 0.665], ["La", 0.8496, 0.2818, 0.3441], ["O", 0.5572, 0.9569, 0.2378], ["O", 0.2741, 0.5039, 0.5244], ["O", 0.858, 0.5143, 0.3269], ["O", 0.7164, 0.9536, 0.787], ["O", 0.0313, 0.6149, 0.6653], ["O", 0.6391, 0.3885, 0.9691], ["La", 0.8838, 0.9313, 0.3314], ["Al", 0.4289, 0.808, 0.9093], ["La", 0.9611, 0.544, 0.8683], ["O", 0.167, 0.8012, 0.1857], ["Al", 0.2259, 0.5964, 0.4093], ["Al", 0.1778, 0.3185, 0.9771], ["O", 0.9685, 0.2309, 0.18], ["Al", 0.7505, 0.4517, 0.0615], ["Al", 0.9998, 0.1488, 0.055], ["La", 0.7108, 0.1951, 0.0623], ["O", 0.7396, 0.0981, 0.2344], ["O", 0.9609, 0.3549, 0.7461], ["O", 0.3958, 0.0352, 0.8501], ["Al", 0.4972, 0.3862, 0.0332], ["O", 0.0108, 0.8237, 0.8009], ["O", 0.2983, 0.5384, 0.2875], ["O", 0.7299, 0.7112, 0.8566], ["O", 0.1511, 0.9355, 0.9759], ["Al", 0.5547, 0.0149, 0.8207], ["Al", 0.0373, 0.7726, 0.6559], ["O", 0.7196, 0.3716, 0.191], ["La", 0.2936, 0.5689, 0.8605], ["O", 0.9473, 0.9013, 0.132], ["O", 0.0667, 0.3567, 0.3398], ["O", 0.3083, 0.0478, 0.5419], ["La", 0.3347, 0.084, 0.0369], ["Al", 0.0258, 0.2176, 0.7791], ["O", 0.1467, 0.2252, 0.6758], ["Al", 0.0965, 0.9273, 0.1198], ["Al", 0.6532, 0.7026, 0.9928], ["La", 0.0912, 0.4091, 0.5677], ["La", 0.3446, 0.188, 0.7323], ["O", 0.4828, 0.4831, 0.1558], ["Al", 0.3881, 0.6042, 0.1794], ["O", 0.0615, 0.2209, 0.9328], ["O", 0.5101, 0.6752, 0.9355], ["La", 0.6537, 0.563, 0.2876], ["Al", 0.337, 0.0758, 0.3929], ["Al", 0.4618, 0.8501, 0.303], ["Al", 0.1448, 0.8179, 0.8812], ["O", 0.1214, 0.0819, 0.139], ["O", 0.2894, 0.2336, 0.9142], ["O", 0.5199, 0.8569, 0.7886], ["O", 0.7089, 0.5964, 0.0861], ["O", 0.1677, 0.851, 0.6321], ["O", 0.7341, 0.7311, 0.3814], ["O", 0.6954, 0.9651, 0.4437], ["O", 0.8749, 0.4229, 0.9865], ["O", 0.2379, 0.1819, 0.3337], ["O", 0.2625, 0.7433, 0.4241], ["O", 0.7218, 0.2742, 0.6729], ["O", 0.6821, 0.7629, 0.6124], ["O", 0.5519, 0.1058, 0.6935], ["O", 0.4347, 0.8866, 0.0403], ["La", 0.5555, 0.2592, 0.5486], ["O", 0.1026, 0.6896, 0.9584], ["O", 0.8926, 0.3974, 0.5275], ["La", 0.8647, 0.9049, 0.9381], ["La", 0.3617, 0.8238, 0.6127], ["O", 0.4702, 0.2521, 0.1056], ["O", 0.9357, 0.8188, 0.5492], ["La", 0.7793, 0.0763, 0.6196], ["O", 0.3306, 0.9397, 0.31], ["O", 0.4448, 0.3851, 0.6707], ["O", 0.2931, 0.7833, 0.8373], ["O", 0.4782, 0.1402, 0.3721], ["O", 0.9217, 0.0951, 0.4553], ["O", 0.8727, 0.0946, 0.9914], ["O", 0.5123, 0.4554, 0.4461], ["Al", 0.149, 0.6633, 0.1037], ["Al", 0.8304, 0.3776, 0.6667], ["O", 0.4253, 0.4387, 0.9114], ["O", 0.0562, 0.5657, 0.1672], ["La", 0.589, 0.5087, 0.7904], ["O", 0.5932, 0.0476, 0.9776], ["Al", 0.2033, 0.848, 0.3307], ["O", 0.0728, 0.5773, 0.4192], ["Al", 0.0112, 0.5038, 0.296], ["Al", 0.4214, 0.5012, 0.5672], ["La", 0.3765, 0.3389, 0.2737], ["Al", 0.5753, 0.9331, 0.0849], ["O", 0.7775, 0.516, 0.7053], ["O", 0.1453, 0.4456, 0.9001], ["O", 0.2084, 0.3061, 0.1295], ["O", 0.9551, 0.0942, 0.7218], ["Al", 0.6508, 0.821, 0.4748], ["O", 0.4998, 0.829, 0.4509], ["O", 0.4789, 0.7132, 0.2359], ["La", 0.0904, 0.0344, 0.5566], ["Al", 0.6673, 0.8095, 0.7543], ["O", 0.2941, 0.6273, 0.0638]]}, "structure_after_r2scan": {"lattice_angstrom": [[11.741, 0.197, 0.084], [0.197, 11.453, 0.185], [0.084, 0.185, 11.002]], "sites_fractional": [["Al", 0.1296, 0.2564, 0.2532], ["O", 0.0887, 0.9439, 0.3649], ["O", 0.6956, 0.8464, 0.0557], ["Al", 0.6261, 0.0768, 0.3482], ["La", 0.8576, 0.6204, 0.5093], ["O", 0.6876, 0.1951, 0.4367], ["O", 0.4397, 0.5965, 0.6685], ["La", 0.8555, 0.2826, 0.3454], ["O", 0.5575, 0.9656, 0.244], ["O", 0.2537, 0.5335, 0.542], ["O", 0.8614, 0.5172, 0.3182], ["O", 0.7127, 0.9567, 0.7872], ["O", 0.0149, 0.5965, 0.659], ["O", 0.6506, 0.3996, 0.9742], ["La", 0.8869, 0.9381, 0.3243], ["Al", 0.4306, 0.8205, 0.9145], ["La", 0.9767, 0.5455, 0.8846], ["O", 0.1753, 0.8027, 0.1703], ["Al", 0.2132, 0.6122, 0.4096], ["Al", 0.1848, 0.3145, 0.9685], ["O", 0.9971, 0.2066, 0.2036], ["Al", 0.7549, 0.4557, 0.0732], ["Al", 0.0188, 0.1431, 0.0622], ["La", 0.7176, 0.1984, 0.0548], ["O", 0.7386, 0.0952, 0.2336], ["O", 0.9554, 0.3491, 0.7557], ["O", 0.3962, 0.0231, 0.8583], ["Al", 0.5087, 0.395, 0.0338], ["O", 0.9757, 0.7826, 0.8048], ["O", 0.2967, 0.5454, 0.2957], ["O", 0.7263, 0.7063, 0.8597], ["O", 0.1031, 0.9243, 0.9313], ["Al", 0.5505, 0.0174, 0.821], ["Al", 0.0174, 0.7521, 0.6555], ["O", 0.7198, 0.3682, 0.2028], ["La", 0.3034, 0.568, 0.8561], ["O", 0.9569, 0.9046, 0.1292], ["O", 0.0709, 0.3726, 0.34], ["O", 0.2961, 0.0182, 0.5453], ["La", 0.3533, 0.0965, 0.0508], ["Al", 0.0162, 0.2067, 0.7846], ["O", 0.1278, 0.2076, 0.6688], ["Al", 0.1002, 0.919, 0.0896], ["Al", 0.6561, 0.7127, 0.004], ["La", 0.0913, 0.4075, 0.5759], ["La", 0.3267, 0.1656, 0.7203], ["O", 0.4854, 0.487, 0.1615], ["Al", 0.3906, 0.6084, 0.186], ["O", 0.0717, 0.2215, 0.9335], ["O", 0.5166, 0.6881, 0.9484], ["La", 0.6427, 0.5632, 0.2976], ["Al", 0.338, 0.0738, 0.3994], ["Al", 0.4616, 0.8562, 0.2988], ["Al", 0.1413, 0.8087, 0.8416], ["O", 0.1473, 0.06, 0.1092], ["O", 0.3004, 0.2351, 0.9097], ["O", 0.5245, 0.8605, 0.7859], ["O", 0.7075, 0.5991, 0.0975], ["O", 0.1505, 0.8225, 0.6733], ["O", 0.7201, 0.7271, 0.3788], ["O", 0.6935, 0.9648, 0.4499], ["O", 0.8819, 0.4262, 0.0055], ["O", 0.2423, 0.1884, 0.3447], ["O", 0.2538, 0.7567, 0.4233], ["O", 0.7328, 0.2669, 0.6845], ["O", 0.6795, 0.7578, 0.6164], ["O", 0.5433, 0.1155, 0.694], ["O", 0.4461, 0.8918, 0.0535], ["La", 0.567, 0.2784, 0.5673], ["O", 0.1271, 0.6804, 0.9366], ["O", 0.8985, 0.3871, 0.5257], ["La", 0.8797, 0.9202, 0.9254], ["La", 0.3567, 0.8131, 0.6116], ["O", 0.477, 0.262, 0.1116], ["O", 0.9368, 0.8171, 0.5381], ["La", 0.7774, 0.0768, 0.6189], ["O", 0.3318, 0.9483, 0.3007], ["O", 0.3797, 0.3467, 0.6289], ["O", 0.3046, 0.7877, 0.8369], ["O", 0.4739, 0.1407, 0.3867], ["O", 0.9189, 0.0933, 0.4611], ["O", 0.8872, 0.1099, 0.0003], ["O", 0.4979, 0.4569, 0.4459], ["Al", 0.1607, 0.6638, 0.0927], ["Al", 0.8322, 0.3737, 0.6697], ["O", 0.4467, 0.4444, 0.8999], ["O", 0.0578, 0.5727, 0.1473], ["La", 0.603, 0.5441, 0.7956], ["O", 0.5914, 0.0583, 0.9767], ["Al", 0.205, 0.8627, 0.3166], ["O", 0.0652, 0.5944, 0.406], ["Al", 0.0108, 0.515, 0.2855], ["Al", 0.3962, 0.4901, 0.5657], ["La", 0.3854, 0.3412, 0.2846], ["Al", 0.5835, 0.9412, 0.0878], ["O", 0.7635, 0.5104, 0.6802], ["O", 0.1558, 0.4422, 0.8832], ["O", 0.2131, 0.3064, 0.1277], ["O", 0.9472, 0.0792, 0.7402], ["Al", 0.6458, 0.8223, 0.4758], ["O", 0.4971, 0.8347, 0.4547], ["O", 0.4767, 0.7139, 0.2442], ["La", 0.0792, 0.0191, 0.5617], ["Al", 0.6702, 0.8148, 0.7577], ["O", 0.3031, 0.6246, 0.0632]]}, "run_times": ["r²SCAN and HSE06 on the channel in our DFT code, 2 runs (3 to 12 atoms): 8 to 30 s each on 16 vCPUs (AMD EPYC, Intel Xeon).", "melt, quench and vibrations of the glass with PET-MAD, 6 runs (105 atoms): 1,071 to 1,302 s each on 4 vCPUs (Intel Xeon).", "r²SCAN relaxation of the glass in our DFT code, 6 runs (105 atoms): 210 to 512 s each on 16 vCPUs (AMD EPYC, Intel Xeon).", "levels of the glass in our DFT code, once with HSE06 and twice with dielectric-dependent PBE0, 6 runs (105 atoms): 208 to 375 s each on 16 vCPUs (AMD EPYC).", "melt and quench of the film with PET-MAD, 16 runs (132 atoms): 715 to 2,757 s each on 4 vCPUs (AMD EPYC, Intel Xeon).", "relaxation of the sheet on the film with PET-MAD and D3, 16 runs (168 atoms): 293 to 1,116 s each on 4 vCPUs (AMD EPYC, Intel Xeon).", "r²SCAN+rVV10 relaxation of the stack in our DFT code, 16 runs (168 atoms): 71 to 252 s each on 16 vCPUs (AMD EPYC, Intel Xeon)."]}